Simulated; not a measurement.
{"formula": "C10H10CuN4O6", "space_group": "P2_1/c", "property": "effective masses", "method": {"name": "r²SCAN+rVV10 without spin–orbit coupling or phonons, as the bare bands' conductivity masses, averaged over each edge's carriers at 300 K", "program": "The DFT code and BoltzTraP2 26.3.1"}, "notes": ["A carrier's mass is the harmonic mean over directions.", "The distance to the next band is the least at one k-point, among the states within 0.1 eV of the edge.", "A density-of-states mass is that of one band with both spins which would hold as many carriers.", "The moments are held in their order, which a real crystal may have lost at 300 K. Another order, even of nearly the same energy, can halve or double a heavy mass.", "Values are capped at 50 mₑ. A heavier mass is only rough, and the interpolation's noise can make it far too light.", "Coordinates of k are in the reciprocal axes of the conventional cell.", "The remaining notes are on the crystal's structure and ground state.", "r²SCAN binds monovalent Cu in oxides too weakly against divalent Cu and the metal, by about 0.1 eV for each Cu atom in our test against measurement. So it makes Cu₂O unstable against CuO and Cu, though the real one is stable.", "Without a U, the gap in r²SCAN+rVV10 of a compound with moments on an open d shell can be several times too narrow.", "r²SCAN+rVV10 can choose the wrong magnetic order, or give one to a crystal that really has none."], "caution": "Some of these results are doubtful; see the notes after them.", "structure": {"cell": {"a": 5.311, "b": 11.454, "c": 9.471, "beta": 103.28}, "sites": [["Cu", "2a", 0, 0, 0], ["C", "4e", 0.0004, 0.2301, 0.0903], ["C", "4e", 0.0556, 0.1515, 0.6074], ["C", "4e", 0.1831, 0.6665, 0.3364], ["C", "4e", 0.2237, 0.1063, 0.5302], ["C", "4e", 0.3253, 0.1817, 0.4424], ["O", "4e", 0.2082, 0.5573, 0.3647], ["O", "4e", 0.2953, 0.7208, 0.2562], ["O", "4e", 0.3483, 0.5383, 0.7072], ["N", "4e", 0.1097, 0.1631, 0.0057], ["N", "4e", 0.2711, 0.2046, 0.9316], ["H", "4e", 0.0308, 0.5987, 0.8215], ["H", "4e", 0.2775, 0.015, 0.5376], ["H", "4e", 0.3586, 0.6229, 0.7176], ["H", "4e", 0.4548, 0.1528, 0.376], ["H", "4e", 0.5059, 0.5146, 0.6782]], "relaxed_in": "r²SCAN+rVV10", "starting_structure": "a measured one from the Crystallography Open Database"}, "values": {"electron_mass_mₑ": "over 50", "electron_masses_by_direction_mₑ": {"at 9° from a": "over 50", "along b": "over 50", "at 9° from the normal to the ab plane": "over 50"}, "electron_density_of_states_mass_mₑ": 15, "effective_density_of_conduction_states_at_300_K_per_cm3": 1.4e+21, "conduction_bottom_at": "Γ", "distance_to_the_next_conduction_band_of_its_spin_eV": 0.0, "distance_to_the_conduction_bottom_of_the_other_spin_eV": 0.21, "hole_mass_mₑ": 29, "hole_masses_by_direction_mₑ": {"along a": 11, "along b": "over 50", "normal to the ab plane": "over 50"}, "hole_density_of_states_mass_mₑ": 12, "effective_density_of_valence_states_at_300_K_per_cm3": 9.9e+20, "valence_top_at": "Γ", "distance_to_the_next_valence_band_of_its_spin_eV": 0.0, "distance_to_the_valence_top_of_the_other_spin_eV": 0.19}, "ground_state": {"method": "r²SCAN+rVV10", "program": "dft", "energy_above_hull_meV_per_atom": 250, "magnetic_order": "ferromagnetic", "kind_of_order_is_decided_in_this_method": false}, "notes_on_the_results": {"notes": ["Electrons, whose edge lies at Γ: 79 mₑ at 9° from a, 150 along b and 270 at 9° from the normal to the ab plane, with a harmonic mean of 130. Their density-of-states mass, that of one band with both spins which would hold as many carriers as all their valleys do, is 14.9 mₑ. At the edge's own wavevector, the next band of its spin lies 0.04 eV higher. Among the states within 0.1 eV of the edge, that vertical distance falls to zero. The other spin's edge lies about 0.21 eV higher.", "Holes, whose edge lies at Γ: 11.1 mₑ along a, 120 along b and 170 normal to the ab plane, with a harmonic mean of 28.8. Their density-of-states mass, that of one band with both spins which would hold as many carriers as all their valleys do, is 11.6 mₑ. At the edge's own wavevector, the next band of its spin lies 0.01 eV lower. Among the states within 0.1 eV of the edge, that vertical distance falls to zero. The other spin's edge lies about 0.19 eV lower.", "HSE06 puts the conduction bottom at zone-boundary point k = (0.5, 0.5, 0), so the electrons' masses may differ from these.", "HSE06 puts the valence top at zone-boundary point k = (0.5, 0.5, 0), so the holes' masses may differ from these.", "The gap of these bands, 1.70 eV, is well under HSE06's, 3.75, but HSE06 can overstate the gaps of such compounds, so either may be the nearer.", "The remaining notes are on the crystal's structure and ground state.", "The magnetic order is undecided, since the lowest states are too close to rank with confidence."], "on_the_method": {"known_error": "We have no test on magnets or on crystals of molecules or on bands as narrow as its electrons' and holes', whose masses depend strongly on the functional, and whose real carriers often hop as small polarons."}}, "run_times": {"this_property": ["r²SCAN+rVV10 single point with band energies, 4 runs (62 atoms, 72 k-points, spin-polarised): from 37 s (bands at 38 k-points) to 4.7 min (bands at 320 k-points) on 16 vCPUs, summing to 11 min.", "BoltzTraP2, band interpolation and Boltzmann transport (62 atoms, 13 bands, 127 irreducible k-points): 3 s on 4 vCPUs (Intel Xeon).", "Together these used 3.0 vCPU-hours."]}}